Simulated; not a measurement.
{"material": "amorphous Mg₄₄Al₃₄B₁₄Si₈ oxide", "nominal_atomic_percent": {"Al": 14.66, "B": 6.03, "Mg": 18.97, "O": 56.9, "Si": 3.45}, "how_its_cells_were_made": "The learned potential PET-MAD-S 1.6 cooled 6 melts of about 100 atoms (starting temperature 3300 to 3600 K) at 92 to 100 K/ps, with its pressure corrected to DFT's, to 45% of their starting temperature, and then to 300 K in a few ps. VASP, in r²SCAN+rVV10 without spin, then relaxed each glass's atoms and volume at 0 K. Springs kept the hot anions from pairing. So fast a quench leaves more disorder than a real glass has, and the composition may really crystallise or unmix.", "cells": 6, "density": {"method": "The volume that VASP's r²SCAN+rVV10 gave after the learned potential's quench.", "known_error": "It was 4% from the measured density (root mean square) in 45 oxide glasses and dense films.", "g_per_cm3": 2.9}, "thermal_conductivity": {"method": "Calculated by the harmonic theory of Allen and Feldman, in r²SCAN+rVV10 without spin, by our plane-wave PAW DFT code. That relaxed each cell's atoms again at its volume, to 0.003 eV/Å, and found its force constants by perturbation theory, at 500 eV and Γ. They were interpolated to 4×4×4 wavevectors, with the long-ranged forces of the Born charges. A mode's diffusivity sums its couplings to the others by the heat flux, and we gave that sum's delta function a Gaussian's standard deviation of 1.4 to 1.5 meV, which is four spacings of the lower half of the modes. The modes have Bose–Einstein statistics, and the structure is frozen at every temperature. Anharmonicity, the long free paths of sound waves, any electrons' heat and a film's interfaces are left out.", "known_error": "It usually reads low, and it failed its check on films. For about 55 bulk oxide glasses at room temperature, it gave a median 0.8 of the measured value, and 0.65 to 1.1 for eight in ten. About a quarter of those were measured as diffusivities, which we multiplied by our own heat capacities. For 19 oxide and nitride films the median was 0.8 too, but that range was 0.5 to 1.6, and it predicted the changes between one laboratory's films no better than assuming none. In–Zn and In–Ga–Zn oxides read 0.45 to 0.75, and no oxide of Hf or Zr could be checked. Other temperatures are nearly unchecked, and the cold values can be much lower still, as Si₃N₄'s was at 100 K.", "numerical_tests": "In tests on three to fourteen oxide cells each, other k-points, a higher cutoff or HSE06 moved the value at 300 K by under 2%. Twice the atoms moved Al₂O₃'s by 2%, and SiO₂'s by −1 ± 8%. VASP's force constants, with our own sum, agreed within 3% in two cells.", "at_300_k_w_per_m_k": 1.25, "its_standard_error_over_the_cells": 0.03, "by_cell_at_300_k_w_per_m_k": {"1": 1.28, "2": 1.17, "3": 1.35, "4": 1.14, "5": 1.3, "6": 1.27}, "thermal_diffusivity_at_300_k_mm2_per_s": 0.514, "by_temperature_w_per_m_k": {"100 K": 0.547, "150 K": 0.826, "200 K": 1.02, "250 K": 1.16, "300 K": 1.25, "400 K": 1.37, "500 K": 1.44, "600 K": 1.48}}, "minimum_thermal_conductivity": {"method": "Cahill and Pohl's formula, for comparison, with the speeds of sound from Voigt's averages of VASP's r²SCAN+rVV10 elastic constants. For those a learned potential proposed how the ions follow a strain.", "known_error": "For about 75 oxides and nitrides, the value at 300 K was a median 1.0 times the measured one, and 0.7 to 1.6 for eight in ten. Such cells' Young's moduli average about a fifth under the measured ones, so the speeds are probably a tenth low.", "longitudinal_and_transverse_speeds_km_per_s": [7.38, 4.02], "at_300_k_w_per_m_k": 1.3, "at_high_temperature_w_per_m_k": 1.7}, "thermodynamics": {"method": "Our harmonic sums over the same r²SCAN+rVV10 modes of our DFT code, at constant volume.", "known_error": "They weren't checked against measurements. They leave out anharmonicity, expansion, the glass transition and the configurational entropy.", "heat_capacity_j_per_g_k": {"100 K": 0.267, "150 K": 0.455, "200 K": 0.613, "250 K": 0.741, "300 K": 0.841, "400 K": 0.981, "500 K": 1.07, "600 K": 1.13}, "vibrational_entropy_at_300_k_j_per_k_and_mole_of_atoms": 14.2, "zero_point_energy_mev_per_atom": 91.5}, "vibrations": {"method": "Our sums over the same harmonic r²SCAN+rVV10 modes and Allen–Feldman diffusivities of our DFT code, with the cells pooled. A participation ratio is 1 where all atoms share a mode's energy equally.", "known_error": "They weren't checked against measurements. In four cells of various glasses, VASP's wavenumbers agreed within about 5 cm⁻¹ (root mean square). So small a cell describes the lowest band poorly, and overstates a localised mode's participation ratio.", "columns": ["per cent of the modes", "their mean diffusivity in mm²/s", "per cent of the conductivity at 300 K", "their mean participation ratio at Γ", "per cent of the infrared intensity at Γ, by the Born charges of every cell"], "by_wavenumber_per_cm": {"0 to 100": [3.1, 1.133, 10.4, 0.34, 0.5], "100 to 200": [12.2, 0.716, 25.0, 0.45, 2.6], "200 to 300": [15.7, 0.611, 25.4, 0.46, 5.2], "300 to 400": [14.4, 0.526, 18.1, 0.46, 8.9], "400 to 500": [13.0, 0.408, 11.0, 0.43, 12.5], "500 to 600": [10.2, 0.286, 5.1, 0.35, 11.4], "600 to 700": [9.0, 0.196, 2.5, 0.27, 11.0], "700 to 800": [7.5, 0.165, 1.4, 0.19, 13.1], "800 to 900": [5.0, 0.157, 0.7, 0.11, 8.6], "900 to 1000": [3.9, 0.102, 0.3, 0.08, 5.9], "1000 to 1100": [1.9, 0.077, 0.1, 0.06, 3.2], "1100 to 1200": [0.7, 0.054, 0.0, 0.03, 2.9], "1200 to 1300": [1.2, 0.098, 0.0, 0.04, 5.5], "1300 to 1400": [1.2, 0.087, 0.0, 0.03, 4.9], "1400 to 1500": [1.0, 0.109, 0.0, 0.03, 3.7]}}, "dielectric_response": {"method": "Perturbation theory in r²SCAN+rVV10 by our DFT code, on a shifted 2×2×2 mesh, with the ions' part from the harmonic modes at Γ. One soft mode can dominate that part in a cell, so these are medians over every cell.", "known_error": "These weren't themselves checked against measurements. In 356 oxide cells both constants were a median 2% above those of a method in VASP, whose static constant erred by about 25% against measured oxides. That one was 1.6 to 1.8 times too high for five of nine films with much La or Zr, and only 0.4 to 0.6 of the four highest measured constants, those of Nb₂O₅, SrTa₂O₆, LaLuO₃ and a bismuth borate.", "electronic_dielectric_constant": 2.68, "static_dielectric_constant": 7.99, "mean_born_charges_e": {"Al": 2.64, "B": 2.1, "Mg": 2.01, "O": -1.76, "Si": 3.01}}, "run_times": ["r²SCAN+rVV10 relaxation, perturbation theory with a field and Allen–Feldman sums in our DFT code, 6 runs (97 to 102 atoms): 354 to 446 s each on 16 vCPUs (AMD EPYC)."]}